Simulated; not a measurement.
{"formula": "BiGa2SbO8", "space_group": "Cmmm", "property": "elastic stiffness", "method": {"name": "r²SCAN, from the stresses under strains of about 1% with the atoms relaxed, at 0 K", "program": "dft", "known_error": "In our tests of r²SCAN on semiconductors and insulators without moments, the bulk modulus was typically 6% from the measured one (167 crystals), and the shear modulus 4%, mostly too high (57)."}, "notes": ["The constants are the independent ones, in Voigt's notation, with x along a and y in the plane of a and b.", "The first three moduli are a polycrystal's, as Hill's means of Reuss's and Voigt's bounds, and they give the sound speeds and the Debye temperature. The hydrostatic bulk modulus is a single crystal's, in the limit of zero pressure. The minimum conductivity is Cahill's estimate of what vibrations alone would carry in the same solid fully disordered, at high temperature, and isn't the crystal's.", "An elastically stable crystal can still have unstable vibrations.", "The values leave out spin–orbit coupling."], "values": {"bulk_modulus_GPa": 196, "shear_modulus_GPa": 96.1, "young_modulus_GPa": 248, "poisson_ratio": 0.29, "elastically_stable": true, "elastic_constants_GPa": {"C11": 491, "C12": 16.1, "C13": 106, "C22": 310, "C23": 179, "C33": 416, "C44": 112, "C55": 78.4, "C66": 46.1}, "density_g_per_cm3": 7.37, "hydrostatic_bulk_modulus_GPa": 191, "bulk_modulus_bounds_GPa": [191, 202], "shear_modulus_bounds_GPa": [83.8, 108], "universal_anisotropy_index": 1.5, "bulk_over_shear_modulus": 2.04, "young_moduli_along_x_y_z_GPa": [461, 231, 294], "linear_compressibilities_along_x_y_z_per_TPa": [1.77, 2.67, 0.8], "longitudinal_sound_speed_km_per_s": 6.64, "transverse_sound_speed_km_per_s": 3.61, "mean_sound_speed_km_per_s": 4.03, "debye_temperature_K": 535, "minimum_lattice_thermal_conductivity_W_per_m_K": 1.5}, "structure": {"cell": {"a": 6.463, "b": 6.634, "c": 6.288}, "sites": [["Bi", "2a", 0, 0, 0], ["Ga", "4l", 0, 0.5, 0.2572], ["Sb", "2d", 0, 0, 0.5], ["O", "4g", 0.3171, 0, 0], ["O", "4h", 0.305, 0, 0.5], ["O", "8n", 0, 0.1999, 0.2624]], "relaxed_in": "r²SCAN", "starting_structure": "a calculated one from the Alexandria database"}, "ground_state": {"method": "r²SCAN", "program": "dft", "energy_above_hull_meV_per_atom": 60, "magnetic_order": "none"}, "notes_on_the_results": {"notes": ["The remaining notes are on the crystal's structure and ground state.", "At its size, the gap in r²SCAN is typically 20 to 40% too narrow, by our tests, and can be under half the real one."]}, "run_times": {"this_property": ["r²SCAN relaxation in a fixed cell for the elastic constants, 7 runs (12 atoms, 392 k-points): from 12 s (5 steps) to 24 s (4 steps) on 16 vCPUs, summing to 2.1 min."]}}